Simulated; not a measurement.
{"formula": "Mg2TiIr5Si2", "space_group": "P4/mbm", "property": "orbital make-up of the electronic states", "method": {"name": "r²SCAN, with Löwdin's projections of the states", "program": "our DFT code", "known_error": "In our tests on 61 crystals, our DFT code and VASP agreed within 0.05 eV on a centre and 1 point on a share nine times in ten, but another choice of orbitals often changes a share by 10 to 60% of itself, and typically moves a centre by 0.1 eV, or by 0.3 for an early metal's d and 0.7 for a metal's p."}, "notes": ["Our DFT code projects the states on free atoms' orbitals, made orthogonal by Löwdin's method, and our own script averages over energy, so counts and shares are approximate.", "A shell's centre is the mean energy of the middle 80% of its filled states, over all its element's atoms, and its marks are the means around their 10% and 90% points. Its count includes its share of the bonds, so a formally empty shell has one too.", "Energies are from the Fermi level, and states are counted down to −12 eV, or −17 for Ti 3d and Si 3p. A shell may have gaps between its marks, so its centre is a mean and needn't be a level. Weight in a distant band can pull a mark far out, and the centre too.", "Densities of states are of both spins, and are converged to about 5%, except beside narrow peaks and in dips. Those at the Fermi level are averaged over about 0.1 eV, so beside a steep edge they take in its tail.", "The rest of the states lies in shells that aren't named, such as most elements' outer s, or in no orbital, as between the atoms. Most metals' empty p shells aren't projected on, so their neighbours' counts and shares take in part of that weight.", "These states are calculated without spin–orbit coupling, which would split Ir 5d."], "values": {"filled_shells": {"Ti 3d": {"electrons_per_atom": 2.8, "centre_eV": -2.81, "lower_mark_eV": -5.0, "upper_mark_eV": -0.7}, "Ir 5d": {"electrons_per_atom": 8.2, "centre_eV": -3.23, "lower_mark_eV": -5.9, "upper_mark_eV": -1.2}, "Si 3p": {"electrons_per_atom": 2.9, "centre_eV": -5.43, "lower_mark_eV": -7.6, "upper_mark_eV": -1.8}}, "states_at_the_fermi_level_per_eV_per_atom": 0.24, "mean_states_per_eV_per_atom_in_ranges_from_the_fermi_level": {"−1.5 to 0 eV": 0.59, "−0.3 to 0 eV": 0.25, "0 to 0.3 eV": 0.24, "0 to 1.5 eV": 0.45}, "shares_at_the_fermi_level_percent": {"Ir 5d": 50, "Si 3p": 14, "Ti 3d": 11, "the rest": 25}, "states_at_the_fermi_level_per_eV_per_atom_of_its_element": {"Ti 3d": 0.26, "Ir 5d": 0.24, "Si 3p": 0.17}}, "structure": {"cell": {"a": 9.441, "c": 3.353}, "sites": [["Mg", "4g", 0.172, 0.672, 0], ["Ti", "2a", 0, 0, 0], ["Ir", "2c", 0, 0.5, 0.5], ["Ir", "8j", 0.0721, 0.2051, 0.5], ["Si", "4g", 0.3719, 0.8719, 0]], "relaxed_in": "r²SCAN", "starting_structure": "a calculated one from the Alexandria database"}, "ground_state": {"method": "r²SCAN", "program": "our DFT code", "energy_above_hull_meV_per_atom": 92, "magnetic_order": "none"}, "notes_on_the_results": {"notes": ["Within 1.5 eV of the Fermi level the density of states, per eV and atom and averaged over about 0.1 eV, is highest (0.94) at +1.35 eV. Within 1.5 eV of the Fermi level it is lowest (0.22) at +0.35 eV."]}, "run_times": {"this_property": ["Our DFT code, r²SCAN single point with density of states (20 atoms, 176 k-points, 980-point k-mesh for the density of states): 41 s on 16 vCPUs (Intel Xeon)."]}}